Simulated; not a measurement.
{"formula": "Na2SiAs2", "space_group": "Ibam", "property": "refractive index and optical absorption", "method": {"name": "r²SCAN by independent particles, moved to HSE06's gap, without excitons, local fields, phonons or spin–orbit coupling", "program": "dft", "known_error": "In our tests on 54 crystals with direct gaps over 1.2 eV, it missed the refractive index measured below the gap by 3% on average, while Abbe numbers were about a quarter too high, and absorption near the edge was often only half the measured."}, "notes": ["The onsets share the error of HSE06's gap. In our tests on 150 semiconductors to which it gave 1 to 4 eV, HSE06 missed the measured gap by 0.3 eV on average, and was up to about 1 eV too narrow in ionic ones.", "Coordinates of k are in the reciprocal axes of the conventional cell."], "caution": "Some of these results are doubtful; see the notes after them.", "structure": {"cell": {"a": 6.464, "b": 11.812, "c": 6.253}, "sites": [["Na", "8j", 0.1551, 0.3598, 0], ["Si", "4a", 0, 0, 0.25], ["As", "8j", 0.1894, 0.1094, 0]], "relaxed_in": "r²SCAN", "starting_structure": "a calculated one, made by putting other elements into a structure from the Materials Project or the Crystallography Open Database and relaxing it with the learned potential PET-OMat"}, "values": {"refractive_index_at_long_wavelengths": 2.68, "electronic_permittivity": 7.2, "refractive_index_at_589_nm": 3.24, "refractive_index_at_589_nm_by_polarisation": {"along a": 3.04, "along b": 3.06, "along c": 3.58}, "birefringence_at_long_wavelengths": 0.386, "birefringence_at_589_nm": 0.543, "abbe_number": null, "onset_of_direct_absorption_at_1_per_μm_eV": 2.02, "onset_above_band_gap_eV": 0.73, "onset_of_direct_absorption_at_10_per_μm_eV": 2.39, "direct_absorption_at_589_nm_per_μm": 2.5, "efficiency_of_an_ideal_solar_cell_0.5_μm_thick_by_direct_absorption_percent": 14.3}, "ground_state": {"method": "r²SCAN", "program": "dft", "energy_above_hull_meV_per_atom": 0, "magnetic_order": "none"}, "notes_on_the_results": {"notes": ["Every transition is moved up by 0.39 eV, which makes the least direct gap 1.64 eV, as in HSE06. The band gap in HSE06 is 1.29 eV, and without phonons nothing is absorbed between the two.", "The transition across r²SCAN's least direct gap, at the zone-boundary point k = (0, 1, 0), is weak: its Kane energy 2|p|²/m is 0.03 eV, as a mean over polarisations (0.00 along a, 0.00 along b and 0.08 along c). The first transition at that point whose mean Kane energy is 1 eV or more lies 1.81 eV higher.", "Direct absorption that is under 1 per μm, but can still matter in a thick piece, begins at the least direct gap of 1.64 eV.", "Some polarisation reaches 1 per μm at 1.92 eV, and at 2.09 eV all of them do, a spread of 0.17 eV. By axis, it is first reached at 2.06 eV along a, 1.92 eV along b and 2.09 eV along c.", "Up to 9 eV, the mean ε₂, smoothed by 0.1 eV, has peaks of 3.8 at 2.8 eV and 13 at 4.1 eV.", "Light of 589 nm lies above the direct gap, so the index there is the real part of a complex one, which we haven't tested and which can change fast with the wavelength. The mean index rises by 0.1771 from 656 to 486 nm, for an Abbe number of 12.7, which doesn't count, since the crystal absorbs at or near those wavelengths.", "Sunlight (AM1.5G) offers 36.1 mA/cm² above the band gap of 1.29 eV, of which a film 500 nm thick on a mirror, with no reflection at its front, absorbs 16.0 by direct transitions. With only the radiative loss of a perfect absorber with that gap, a film's efficiency would be 14.3%. With so indirect a gap a real film also absorbs with a phonon's help, as silicon does, and could be far more efficient.", "The remaining notes are on the crystal's structure and ground state.", "At its size, the gap in r²SCAN is typically 20 to 40% too narrow, by our tests, and can be under half the real one."]}, "run_times": {"this_property": ["HSE06 single point with band energies (10 atoms, 75 k-points, bands at 6 k-points): 32 s on 16 vCPUs (Intel Xeon).", "r²SCAN single point with independent-particle optics (10 atoms, 128 k-points, 97 bands, k·p interpolation between the k-points): 1.7 min on 4 vCPUs (Intel Xeon).", "r²SCAN single point with independent-particle optics (10 atoms, 128 k-points, 1 k-point for the optics, 16 empty bands): 21 s on 4 vCPUs (Intel Xeon).", "Together these used 17 vCPU-minutes."]}}